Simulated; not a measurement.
{"formula": "Nd2Mn3Sb4S12", "space_group": "P-1", "property": "altermagnetism and spin splitting", "method": {"name": "r²SCAN", "program": "our DFT code", "known_error": "Its classing of a given order agreed with a second analysis for all 137 antiferromagnets in our tests, so it is as sure as the calculated order and structure."}, "notes": ["The class leaves out the moments of the 4f electrons that are held in the core, and so holds only while those have no order of their own.", "The values leave out spin–orbit coupling.", "The remaining notes are on the crystal's structure and ground state.", "Nd is calculated as trivalent, with its 4f electrons held in the core, so their moment and levels are left out. Its PAW file is pslibrary's, regenerated with an added f projector that was set by agreement with VASP.", "The ground state's values with spin–orbit coupling are our DFT code's without it, plus the changes that VASP finds in r²SCAN, since our DFT code can't add it with our PAW files that hold 4f electrons in the core.", "r²SCAN can choose the wrong magnetic order, or give one to a crystal that really has none."], "caution": "The crystal's structure or ground state is in some doubt; see the notes after the results.", "values": {"is_altermagnet_without_4f_moments": false, "largest_spin_moment_within_a_sphere_without_4f_moments_μB": 4.25}, "structure": {"cell": {"a": 3.906, "b": 10.227, "c": 12.167, "alpha": 93.58, "beta": 98.3, "gamma": 100.84}, "sites": [["Nd", "2i", 0.1168, 0.3446, 0.8614], ["Mn", "1a", 0, 0, 0], ["Mn", "2i", 0.2267, 0.9947, 0.3827], ["Sb", "2i", 0.273, 0.7365, 0.82], ["Sb", "2i", 0.4855, 0.6652, 0.4488], ["S", "2i", 0.0912, 0.4717, 0.6505], ["S", "2i", 0.1369, 0.0849, 0.1966], ["S", "2i", 0.1856, 0.8626, 0.5441], ["S", "2i", 0.265, 0.4405, 0.103], ["S", "2i", 0.4148, 0.821, 0.0231], ["S", "2i", 0.4834, 0.1956, 0.7101]], "relaxed_in": "r²SCAN", "starting_structure": "a measured one from the Crystallography Open Database"}, "ground_state": {"method": "r²SCAN", "program": "our DFT code", "energy_above_hull_meV_per_atom": 10, "magnetic_order_without_4f_moments": "antiferromagnetic"}, "notes_on_the_results": {"notes": ["In the calculated order, spins are opposed in all of the Mn2–Mn2 pairs at 3.29 Å and in none at 3.58 Å. An element's sites are numbered as they come in the structure. The real crystal's pattern can be another.", "It isn't an altermagnet, since a translation takes one spin's atoms to the other's, which makes the two spins' bands the same at every k-point. None of the orders that were searched is one.", "The remaining notes are on the crystal's structure and ground state.", "The crystal's relaxation began in space group C2/m with 21 atoms in the primitive cell, and didn't keep that symmetry.", "Without a U, the gap in r²SCAN of a compound with moments on an open d shell can be several times too narrow."]}}